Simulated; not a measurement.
{"series": "O in place of the N on the dangling bonds in a stack of Al₂O₃ on GaN(0001)", "what_changes": "the site", "about": "These values are gathered from the members' own records, and the series may have further members that aren't given here. A pair of members is compared in the methods that have both. The methods disagree on it if two put it in opposite orders, each by more than any stated margin, and it's otherwise too close to tell if one is within that margin. Signs are counted likewise. A percentage is null where the mean size is within the margin. Agreement between methods doesn't show that they're right.", "quantities": [{"quantity": "the energy that passivation takes up, in eV, with atoms exchanged with their elements and the Fermi level at mid-gap in GaN", "methods_and_checks": ["Plane-wave PAW DFT, with waves that fade out about a cutoff of 510 eV and end at 561, the one k-point (¼, ¼, ¼) and 0.01 eV of Gaussian smearing. The meta-GGA r²SCAN and the screened hybrid HSE06 each relaxed all the atoms, at a fixed lattice. The learned potential PET-MAD proposed the forms. Each defect is in its lowest held charge, and a group such as OH is whole unless a note says otherwise. A layer's band edges are calculated apart, in the same functional on a k-mesh, and lined up by the potential at its inner atoms. They are the bulk material's, and lack a thin layer's confinement, though a monolayer's are those of the lone sheet. A crystal's have r²SCAN's shift from spin–orbit coupling, which nothing else has, and a glass's lie in the tails of its bands. Against 10 measured activation energies of H₂'s reaction with dangling bonds and of the H's loss, with zero-point terms, HSE06 was 0.35 eV off on average (16% of their size). That missed our marks, but beat predicting no change between like cases. The others' mean misses were: HISS 0.36 eV (17%), r²SCAN 0.39 eV (18%). At the Si and Ge of a channel, its barriers counted from H₂ in the gas were on average 0.33 eV too low (21%), and its energies to free an H atom 0.48 eV too high (18%). Some of the measured barriers count from H₂ dissolved in the oxide, which could move that first error by 0.1 eV (6%) either way. Those are all in Si, SiGe, SiC or SiO₂, and no other material's, passivant's or step's energy was checked. r²SCAN's anharmonic X–H stretches were on average 2.6% from 12 measured ones, some of them on free surfaces. That failed our check, as it did no better between like cases than predicting no change. Against 10 measured levels of dangling bonds at Si and SiC under SiO₂, HSE06 was 0.58 eV off on average (28% of the gap). That failed our check, as it did no better between like cases than predicting no change. On Si its +1/0 levels were on average 0.31 eV too low (28%), and its 0/−1 levels 0.13 eV too high (12%). On SiC those of a C adatom over a second-layer C, which may not be the measured centre, were 2.01 eV too high (62%). On the hollow site, which was tried afterwards, its +1/0 level was 0.43 eV too low (13%), and its 0/−1 level 0.92 eV too high (28%). Against 46 measured levels of main-group defects in bulk crystals, placed in the middle of such stacks' channels, HSE06 gave a value for 43, and was 0.13 eV off on average (7% of the gap). That missed our marks, but beat predicting no change between like cases. Against 24 measured levels of transition metals placed likewise, HSE06 was 0.18 eV off on average (13% of the gap). That passed our check. Against 9 measured levels in insulators, which are less surely assigned, HSE06 gave a value for 7, and was 0.54 eV off on average (8% of the insulator's calculated gap), mostly too low. That missed our marks, but beat predicting no change between like cases. Against 36 measured valence offsets at insulators, HSE06 was 0.73 eV off on average (36% of their size), mostly too low. That missed our marks, but beat predicting no change between like cases. HSE06's isotropic hyperfine couplings were a median of 22% from 9 measured ones. That missed our marks, but beat predicting no change between like cases. For Al₂O₃ on GaN(0001), the HSE06 barrier for holes from GaN into amorphous Al₂O₃, at its (0001) face, is 0.65 eV (60%) under the median of 5 laboratories' measurements, which span 1.4 eV. For Al₂O₃ on GaN(0001), the HSE06 barrier for holes from GaN into amorphous Al₂O₃, at its (000-1) face, is 0.56 eV (28%) under one laboratory's measurement. For Al₂O₃ on GaN(0001), the HSE06 barrier for electrons from GaN into amorphous Al₂O₃, at its (0001) face, is 0.40 eV (18%) under one laboratory's measurement. On Al₂O₃ on GaN(0001): The disorder of so small a cell leaves a built-in field of about 0.9 V/nm in the film, in HSE06, which shifts its levels with depth. The Al₂O₃ has partly ordered, following the crystal, with its O in five planes, so it is no true glass, though its band edges are taken as the glass's."], "members": [{"member": "a dangling bond on N, backed by three Ga, at H166, 1.2 Å into the GaN from interface 2, the N face, (000-1), of GaN under Al₂O₃", "note": "At mid-gap HSE06 has the charge −1 when bare, and 0 with the passivant.", "HSE06": -4.12, "HISS": -4.19, "r²SCAN": -3.94}, {"member": "a dangling bond on N, backed by three Ga, at H167, 1.3 Å into the GaN from interface 2, the N face, (000-1), of GaN under Al₂O₃", "note": "At mid-gap HSE06 has the charge −1 when bare, and 0 with the passivant.", "HSE06": -4.19, "HISS": -4.25, "r²SCAN": -4.01}, {"member": "a dangling bond on N, backed by three Ga, at H168, 1.3 Å into the GaN from interface 2, the N face, (000-1), of GaN under Al₂O₃", "note": "At mid-gap HSE06 has the charge −1 when bare, and 0 with the passivant.", "HSE06": -4.29, "HISS": -4.36, "r²SCAN": -4.11}], "agreement": {"margin": 0.05, "all methods": {"on_each_member's_sign": {"agree": 3, "disagree": 0}, "on_each_pair's_order": {"agree": 3, "disagree": 0}}, "HISS against HSE06": {"on_each_member's_sign": {"agree": 3, "disagree": 0}, "on_each_pair's_order": {"agree": 3, "disagree": 0}, "mean_difference": -0.0667, "mean_absolute_difference_as_percent_of_the_mean_size": 1.6, "mean_absolute_difference_in_changes_between_members_as_percent_of_their_mean_size": 5.9}, "r²SCAN against HSE06": {"on_each_member's_sign": {"agree": 3, "disagree": 0}, "on_each_pair's_order": {"agree": 3, "disagree": 0}, "mean_difference": 0.18, "mean_absolute_difference_as_percent_of_the_mean_size": 4.3, "mean_absolute_difference_in_changes_between_members_as_percent_of_their_mean_size": 0.0}}}]}